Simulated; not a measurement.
{"material": "amorphous SiO₂/largely crystalline HfO₂ with an oxide layer of 50% C and 50% Sr", "family": "dipole layers between amorphous silica and largely crystalline hafnia", "design": {"dopant": "C", "codopant": "Sr", "share": 50}, "added_cations_1e14_per_cm2": {"C": 3.63, "Sr": 3.63}, "method": "Learned potentials made this structure. NEP89 quenched the two films, and PET-MAD relaxed them, and then, with every mass set to 25 u, melted the middle of the stack at 5000 K, held it at 3200 K for 4.5 ps, cooled it to 1400 K in 9 ps and then to 100 K, and relaxed it. r²SCAN at 500 eV (PAW, Γ point, dipole correction) then relaxed it for up to 12 steps, towards 0.12 eV/Å. Atoms tagged 0 stayed where the potentials put them, and those tagged 2 moved as one body. The undoped stacks' and crystalline oxides' values were calculated beforehand in the DFT code, with the same PAW files. A threshold shift is the vacuum step of a blank, which is the same stack with a layer of HfO₂, less this stack's. In trials with C alone, no chain of bonds joined the silica to the hafnia in 12 of 16 cells. The shift of such a cell is that of two separate faces with the oxide between them, and not of a bonded gate stack. About half of the carbon was free CO₂.", "check_against_measurements": "This method missed its check: for six elements, differences between mean shifts were 0.32 V off, where 0.25 was allowed and predicting no change gives 0.44. That supports a large change's direction, and not its size. The other quantities are unchecked. No measured shift was compared for C. Measured with Sr alone, in other stacks: the most negative of five caps of unknown dose (Kirsch et al., Applied Physics Letters, 2008), whose shifts were 0.25 to 0.6 V in size (Sivasubramani et al., VLSI Symposium 2007).", "limits": "There is no silicon channel, gate metal or fixed charge, and the layer was put at the interface by hand. The potentials have no explicit long-range electrostatics. PET-MAD's energies favour large dipoles more than r²SCAN's do, so it probably exaggerates differences between layers. The slab's free faces can set its gap. The melt's height is fixed by an assumed volume for each oxide, which the added thickness mostly repeats.", "note": "This is one small glass. Its step scatters from glass to glass by 0.6 to 1.2 V, depending on the layer, so only the mean of many is a prediction. A state's shares are as the DFT code divides it among the atoms, and another division would give other shares.", "zero_of_the_shifts": "The blank only adds HfO₂ to HfO₂, which should shift nothing, yet its vacuum step lies 0.26 ± 0.05 V from that of the stack with no layer, for an unknown cause. So the zero of these shifts is unsure by about that much, and those from the blank were mostly more negative than the measured ones.", "threshold_shift_of_all_cells_V": {"mean": -0.908, "standard_error": 0.102, "cells": 125, "mean_from_the_stack_with_no_layer": -0.639}, "r2SCAN": {"vacuum_step_hafnia_less_silica_eV": 0.883, "slab_gap_eV": 2.971, "highest_filled_state_shares": {"O": 0.95, "Si": 0.0, "Hf": 0.04, "Sr": 0.0, "C": 0.0}, "lowest_empty_state_shares": {"O": 0.58, "Si": 0.38, "Hf": 0.0, "Sr": 0.03, "C": 0.01}, "threshold_shift_V": -2.376, "largest_force_left_eV_per_angstrom": 0.929, "dopants": {"C": {"effective_coordination_number": 2.23, "oxygen_bond_angstrom": 1.193, "share_of_its_oxygens_on_Si": 0.22, "share_of_its_oxygens_on_Hf": 0.11}, "Sr": {"effective_coordination_number": 4.71, "oxygen_bond_angstrom": 2.505, "share_of_its_oxygens_on_Si": 0.56, "share_of_its_oxygens_on_Hf": 0.44}}, "Si_O_Si_bridges": 42, "oxygens_on_one_Si": 12, "O_O_bonds": 0}, "HSE06_on_that_structure": {"vacuum_step_hafnia_less_silica_eV": 0.814, "slab_gap_eV": 3.967}, "structure_from_the_learned_potentials": {"cell_angstrom": [10.5, 10.5, 30.0], "elements": "O Si Si O O Si Si O O Si O O Si O O O O O Si O O O O O O O O O Si O O Si O O O Si Si O O O Si O O O Si O O Si O O Si Si Si O Si O O O O Si O O Si Si Si O Si Si O O O O Hf Hf O Hf Hf O O O Hf Hf O O O O O O O O O O Hf O O O Hf Hf Hf O O O O O O Hf O Hf O O O O O O O O O Hf Hf Hf O O O Hf O O O Hf O O Hf Hf Hf O O Hf O O Hf O O Hf O Hf Sr O O O O O O O Sr C C C Sr O O Sr O O C O", "tags": "10001011111010010011000010101010111011110000100001011100011010100010011012111211221212221212222112122111222112121122222121111112121121222211112211111111111111111111", "positions_angstrom": [[10.262, 0.068, 10.068], [2.773, 7.508, 6.238], [5.548, 6.995, 7.042], [3.584, 1.217, 7.983], [2.083, 1.253, 10.192], [3.217, 6.475, 8.748], [9.481, 5.562, 10.689], [2.353, 2.608, 12.866], [4.723, 0.873, 10.602], [4.659, 8.622, 13.753], [8.577, 2.296, 9.478], [2.497, 7.604, 7.837], [6.308, 1.35, 10.802], [8.548, 8.969, 6.08], [0.393, 4.509, 6.816], [0.386, 6.049, 11.406], [6.854, 7.806, 7.554], [10.115, 5.268, 9.179], [3.54, 1.605, 9.608], [3.885, 7.602, 14.753], [9.142, 8.653, 8.65], [6.147, 5.694, 6.28], [2.276, 0.732, 5.85], [8.913, 0.657, 7.617], [7.529, 5.439, 18.105], [10.33, 0.14, 5.472], [1.807, 7.951, 12.408], [8.212, 4.478, 7.524], [1.921, 9.362, 13.261], [4.796, 1.503, 5.7], [8.851, 4.161, 11.364], [2.027, 4.667, 6.77], [2.855, 6.728, 10.303], [1.221, 0.001, 12.325], [3.78, 3.195, 9.817], [0.05, 9.358, 9.07], [5.22, 3.972, 9.726], [0.724, 6.286, 15.289], [5.648, 9.505, 14.842], [3.514, 6.408, 17.113], [6.69, 4.342, 6.981], [7.545, 0.778, 5.356], [4.416, 7.71, 6.086], [2.776, 3.269, 6.36], [0.765, 0.863, 11.071], [5.593, 3.934, 8.123], [2.401, 5.958, 5.802], [9.656, 5.201, 7.632], [9.346, 6.672, 7.021], [10.283, 2.065, 11.542], [8.824, 0.057, 6.085], [7.949, 3.9, 17.699], [1.442, 7.23, 11.029], [0.829, 8.25, 9.937], [1.202, 10.078, 6.178], [2.55, 5.073, 8.258], [4.798, 6.534, 8.402], [8.29, 6.603, 10.816], [5.378, 5.268, 10.629], [6.364, 1.635, 6.113], [6.25, 2.869, 10.3], [6.475, 1.238, 7.696], [8.805, 2.559, 11.087], [3.366, 1.736, 6.467], [7.773, 1.135, 8.679], [0.888, 9.844, 7.768], [4.598, 6.836, 16.012], [8.456, 7.984, 7.346], [6.737, 3.186, 5.868], [5.469, 5.644, 15.409], [7.083, 0.213, 9.864], [1.851, 8.677, 5.584], [2.931, 0.671, 19.492], [4.631, 2.186, 24.218], [6.744, 2.782, 17.442], [7.998, 5.718, 20.049], [0.71, 8.269, 20.266], [2.88, 1.038, 24.642], [1.323, 9.286, 14.701], [8.474, 3.542, 19.22], [2.878, 10.104, 23.114], [6.383, 10.102, 23.113], [2.72, 4.719, 20.936], [4.63, 3.439, 22.636], [8.379, 1.218, 14.694], [6.382, 8.729, 24.583], [9.881, 8.728, 24.594], [8.141, 8.691, 22.631], [6.556, 4.603, 20.988], [2.878, 6.29, 24.643], [6.402, 9.833, 21.064], [4.63, 0.714, 22.827], [9.878, 4.848, 23.119], [8.13, 5.967, 22.823], [6.381, 1.037, 24.641], [1.085, 7.127, 18.728], [8.085, 2.501, 20.801], [4.63, 7.437, 24.215], [4.52, 3.415, 20.423], [1.122, 8.691, 22.631], [8.133, 3.441, 22.634], [4.689, 10.02, 19.006], [6.711, 7.422, 20.116], [1.28, 1.909, 18.935], [1.129, 0.718, 22.826], [2.877, 4.85, 23.121], [4.629, 5.964, 22.828], [10.084, 0.534, 19.056], [9.923, 9.816, 21.032], [6.382, 3.479, 24.589], [2.905, 2.184, 20.814], [8.132, 0.718, 22.822], [1.187, 4.399, 18.736], [9.374, 7.244, 20.525], [1.129, 3.44, 22.639], [2.876, 8.73, 24.582], [6.38, 6.289, 24.641], [8.132, 2.184, 24.216], [6.38, 4.851, 23.118], [6.119, 1.066, 18.562], [4.631, 8.689, 22.631], [6.11, 2.068, 20.383], [3.102, 9.899, 21.039], [8.136, 8.925, 20.379], [7.993, 0.702, 19.438], [2.296, 5.31, 13.896], [9.803, 4.612, 21.04], [8.132, 7.437, 24.214], [9.393, 9.089, 18.707], [9.876, 3.477, 24.592], [0.578, 2.997, 17.215], [2.701, 5.854, 18.993], [1.127, 7.438, 24.215], [9.999, 1.905, 20.709], [9.877, 6.285, 24.643], [9.88, 10.099, 23.116], [9.88, 1.034, 24.644], [1.128, 5.965, 22.827], [4.768, 8.633, 20.513], [1.355, 9.845, 19.036], [4.294, 2.003, 18.586], [1.03, 3.37, 20.506], [2.88, 3.479, 24.594], [1.129, 2.184, 24.221], [4.41, 3.713, 16.707], [7.57, 1.693, 11.874], [2.134, 3.202, 16.188], [10.145, 1.145, 17.201], [3.266, 7.363, 20.179], [10.319, 2.482, 14.586], [5.547, 8.155, 16.662], [6.267, 10.256, 16.815], [6.339, 7.695, 10.364], [5.817, 9.316, 16.13], [9.349, 1.844, 14.665], [3.388, 2.918, 13.243], [6.035, 5.457, 12.999], [3.569, 9.67, 13.198], [9.236, 3.845, 16.745], [0.545, 8.621, 16.796], [4.368, 4.664, 18.932], [5.581, 7.872, 12.684], [1.511, 5.801, 14.586], [4.463, 3.232, 13.601]]}, "structure_after_r2SCAN": {"cell_angstrom": [10.5, 10.5, 30.0], "elements": "O Si Si O O Si Si O O Si O O Si O O O O O Si O O O O O O O O O Si O O Si O O O Si Si O O O Si O O O Si O O Si O O Si Si Si O Si O O O O Si O O Si Si Si O Si Si O O O O Hf Hf O Hf Hf O O O Hf Hf O O O O O O O O O O Hf O O O Hf Hf Hf O O O O O O Hf O Hf O O O O O O O O O Hf Hf Hf O O O Hf O O O Hf O O Hf Hf Hf O O Hf O O Hf O O Hf O Hf Sr O O O O O O O Sr C C C Sr O O Sr O O C O", "tags": "10001011111010010011000010101010111011110000100001011100011010100010011012111211221212221212222112122111222112121122222121111112121121222211112211111111111111111111", "positions_angstrom": [[10.288, 0.053, 10.084], [2.773, 7.508, 6.238], [5.548, 6.995, 7.042], [3.584, 1.217, 7.983], [2.088, 1.264, 10.163], [3.217, 6.475, 8.748], [9.5, 5.523, 10.699], [3.176, 2.249, 13.127], [4.747, 0.882, 10.568], [4.932, 8.675, 13.607], [8.589, 2.277, 9.496], [2.497, 7.604, 7.837], [6.32, 1.361, 10.807], [8.548, 8.969, 6.08], [0.393, 4.509, 6.816], [0.388, 6.035, 11.409], [6.854, 7.806, 7.554], [10.115, 5.268, 9.179], [3.552, 1.622, 9.614], [4.363, 7.638, 14.72], [9.142, 8.653, 8.65], [6.147, 5.694, 6.28], [2.276, 0.732, 5.85], [8.913, 0.657, 7.617], [8.756, 5.389, 17.686], [10.33, 0.14, 5.472], [1.852, 7.926, 12.374], [8.212, 4.478, 7.524], [2.106, 9.328, 13.215], [4.796, 1.503, 5.7], [8.898, 4.113, 11.384], [2.027, 4.667, 6.77], [2.844, 6.719, 10.286], [1.344, -0.035, 12.313], [3.793, 3.207, 9.797], [0.05, 9.358, 9.07], [5.227, 3.983, 9.728], [1.832, 5.947, 14.901], [5.875, 9.726, 14.569], [4.586, 6.409, 17.002], [6.69, 4.342, 6.981], [7.545, 0.778, 5.356], [4.416, 7.71, 6.086], [2.776, 3.269, 6.36], [0.817, 0.832, 11.09], [5.593, 3.934, 8.123], [2.401, 5.958, 5.802], [9.656, 5.201, 7.632], [9.346, 6.672, 7.021], [10.311, 2.011, 11.573], [8.824, 0.057, 6.085], [9.199, 3.857, 17.287], [1.441, 7.217, 11.014], [0.81, 8.219, 9.911], [1.202, 10.078, 6.178], [2.55, 5.073, 8.258], [4.798, 6.534, 8.402], [8.258, 6.506, 10.861], [5.406, 5.324, 10.538], [6.364, 1.635, 6.113], [6.26, 2.897, 10.346], [6.475, 1.238, 7.696], [8.842, 2.505, 11.114], [3.366, 1.736, 6.467], [7.773, 1.135, 8.679], [0.888, 9.844, 7.768], [5.413, 6.908, 15.751], [8.456, 7.984, 7.346], [6.737, 3.186, 5.868], [6.252, 5.773, 15.016], [7.086, 0.217, 9.854], [1.851, 8.677, 5.584], [4.17, 0.571, 19.075], [5.919, 2.0, 23.864], [7.994, 2.735, 17.033], [9.233, 5.54, 19.641], [2.503, 8.358, 20.084], [4.168, 0.852, 24.288], [1.653, 9.236, 14.686], [9.749, 3.5, 18.804], [4.166, 9.918, 22.761], [7.671, 9.916, 22.759], [3.974, 4.544, 20.612], [5.918, 3.253, 22.282], [9.557, 0.384, 14.597], [7.671, 8.544, 24.229], [11.169, 8.542, 24.24], [9.43, 8.505, 22.278], [7.824, 4.426, 20.641], [4.166, 6.104, 24.289], [7.733, 9.668, 20.705], [5.919, 0.529, 22.473], [11.166, 4.663, 22.765], [9.418, 5.781, 22.469], [7.67, 0.851, 24.287], [2.342, 6.997, 18.693], [9.364, 2.414, 20.39], [5.918, 7.251, 23.861], [5.793, 3.274, 20.082], [2.41, 8.505, 22.278], [9.421, 3.255, 22.28], [5.971, 9.917, 18.716], [7.823, 7.274, 19.712], [2.546, 1.778, 18.515], [2.418, 0.532, 22.472], [4.165, 4.664, 22.767], [5.917, 5.778, 22.474], [11.289, 0.402, 18.628], [11.291, 9.583, 20.61], [7.67, 3.293, 24.235], [4.172, 2.01, 20.442], [9.42, 0.532, 22.469], [2.465, 4.264, 18.377], [10.482, 7.001, 20.028], [2.417, 3.254, 22.285], [4.164, 8.544, 24.229], [7.668, 6.103, 24.288], [9.42, 1.999, 23.863], [7.668, 4.665, 22.764], [7.372, 0.995, 18.175], [5.919, 8.503, 22.278], [7.357, 1.957, 20.0], [4.118, 9.724, 20.628], [9.492, 8.682, 19.998], [9.231, 0.759, 19.022], [3.25, 5.294, 13.188], [11.06, 4.387, 20.678], [9.42, 7.251, 23.86], [10.349, 9.087, 18.196], [11.164, 3.291, 24.239], [1.806, 2.961, 16.832], [3.917, 5.743, 18.86], [2.415, 7.252, 23.862], [11.269, 1.736, 20.31], [11.165, 6.099, 24.29], [11.169, 9.913, 22.763], [11.168, 0.848, 24.29], [2.416, 5.78, 22.474], [6.201, 8.438, 20.143], [2.609, 9.712, 18.551], [5.54, 1.908, 18.2], [2.263, 3.186, 20.149], [4.168, 3.294, 24.24], [2.417, 1.998, 23.867], [5.612, 3.711, 16.422], [7.589, 1.657, 11.879], [3.328, 3.057, 15.676], [11.24, 1.23, 16.884], [4.496, 7.284, 20.047], [11.162, 2.028, 14.349], [6.416, 8.251, 16.171], [7.114, 10.354, 16.295], [6.415, 7.818, 10.294], [6.491, 9.452, 15.697], [10.364, 1.21, 14.506], [4.128, 2.7, 13.61], [6.619, 5.445, 12.711], [3.745, 9.57, 13.004], [10.502, 3.88, 16.342], [1.39, 8.052, 16.705], [5.628, 4.585, 18.645], [5.856, 7.952, 12.523], [2.551, 5.623, 14.053], [5.25, 3.09, 13.765]]}, "run_times": ["melt and quench of 2 cells with the learned potential PET-MAD, 64 runs (164 atoms): 3,120 to 6,365 s each on 4 vCPUs (AMD EPYC, Intel Xeon).", "r²SCAN relaxation, 126 runs (164 atoms): 110 to 1,113 s each on 16 vCPUs (AMD EPYC, Intel Xeon).", "HSE06 single point, 4 runs (164 atoms): 417 to 576 s each on 16 vCPUs (AMD EPYC)."]}